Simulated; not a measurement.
{"formula": "Tl2MnCl6", "space_group": "Fm-3m", "property": "magnetic ground state among collinear orders", "method": {"name": "r²SCAN+U+rVV10 (U = 1.7 eV on Mn)", "program": "dft", "known_error": "On oxides and halides with a U in our tests, it told rightly whether a magnet has a net moment or is an antiferromagnet in 158 of 184, missed measured ordered moments by 0.3 μB on average, and gave an order to 10 of 11 that really have none. Its competing phases and elements may have used any of our builds. Put on one zero, their energies agreed within 0.13 meV per atom in nine of ten, but about one magnetic run in fifty ended in another state."}, "notes": ["The moments are spins alone, and a site's is that within a sphere whose radius is about 0.4 of its atom's shortest bond.", "The values with spin–orbit coupling rest on a further run, with no atom moved and the spins started along c. All the others leave it out.", "In our tests on five chlorides and bromides, the gap in r²SCAN with a U was up to 1.5 eV too narrow."], "caution": "Some of these results are doubtful; see the notes after them.", "values": {"magnetic_order": "antiferromagnetic", "kind_of_order_is_decided_in_this_method": true, "net_moment_μB_per_formula_unit": 0.0, "site_moments_μB": {"Mn": [3.13, -3.13], "Cl": [0.05, -0.05]}, "with_spin_orbit": {"sizes_of_spin_moments_μB": {"Mn": 3.12}}, "without_it_on_the_same_k_points": {"sizes_of_spin_moments_μB": {"Mn": 3.13}}, "list_of_orders": [{"order": "the ground state's order (spins opposed in 2/3 of the Mn–Mn pairs at 6.81 Å)", "energy_meV_per_magnetic_atom": -4.4}, {"order": "spins opposed in half of the Mn–Mn pairs at 6.81 Å", "energy_meV_per_magnetic_atom": -3.6}, {"order": "parallel spins", "energy_meV_per_magnetic_atom": 0}]}, "structure": {"cell": {"a": 9.627}, "sites": [["Tl", "8c", 0.25, 0.25, 0.25], ["Mn", "4a", 0, 0, 0], ["Cl", "24e", 0.2374, 0, 0]], "relaxed_in": "r²SCAN+U+rVV10 (U = 1.7 eV on Mn)", "starting_structure": "a calculated one from the Alexandria database"}, "ground_state": {"method": "r²SCAN+U+rVV10", "program": "dft", "energy_above_hull_meV_per_atom": 46}, "notes_on_the_results": {"notes": ["By their coarse meshes of k-points, the list's energies can be several meV off.", "Spins are opposed in 2/3 of the Mn–Mn pairs at 6.81 Å and in none at 9.63 Å. The spins form alternating (100) layers, 4.8 Å apart. With its spins parallel, the net moment is 3.00 μB per formula unit, which counts the spin outside the spheres too.", "This is the lowest state found from three collinear starts. The list's distances and energies, per Mn, are from rougher runs with fewer k-points, on the structure relaxed from parallel spins. With the full k-points, and relaxed only where that promised a gain, this state lies 4.3 meV per Mn below parallel spins. Relaxing this order promised next to no gain, so its structure is the one to which the parallel start relaxed."]}}